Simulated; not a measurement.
{"formula": "GdRhAsO", "space_group": "P4/nmm", "property": "relaxed structure and formation energy", "method": {"name": "r²SCAN", "program": "dft", "known_error": "On compounds other than oxides and halides in our tests, it missed measured formation enthalpies by 0.06 eV per atom and volumes by 1.6% on average. Its competing phases and elements may have used any of our builds. Put on one zero, their energies agreed within 0.13 meV per atom in nine of ten, but about one magnetic run in fifty ended in another state."}, "notes": ["A learned potential took the relaxation's first steps, and DFT finished it. No distortion of lower symmetry was looked for, except any that an order of spins or orbitals brings, so the crystal may be unstable against one.", "The hull is built from a list of measured and predicted phases of these elements, in the same method. Most of those were relaxed by a learned potential and then loosely by DFT, which in a few left the potential's cell as it was.", "In our tests the cohesive energies of 22 transition metals missed by 0.4 eV per atom on average, and a compound carries its elements' errors in proportion.", "The states at the Fermi level are averaged over about 0.1 eV.", "Our list of phases has no other structure of this formula, so none was compared.", "r²SCAN can choose the wrong magnetic order in a metal."], "values": {"formation_energy_eV_per_atom": -2.099, "energy_above_hull_meV_per_atom": 0, "cohesive_energy_eV_per_atom": 5.89, "band_gap_eV": 0.0, "states_at_fermi_level_per_eV_per_atom": 0.45, "unenhanced_sommerfeld_coefficient_mJ_per_K2_per_mol_of_atoms": 1.07, "density_g_per_cm3": 8.75, "volume_Å3_per_atom": 16.65, "magnetic_order": "antiferromagnetic", "kind_of_order_is_decided_in_this_method": true, "net_moment_μB_per_formula_unit": 0.0, "dimensions_of_bonding": 3, "is_polar": false, "nearest_neighbours_Å": {"Gd–O": 2.29, "Rh–As": 2.43}, "neighbours": {"Gd": "4 O at 2.29 Å and 4 As at 3.28 Å [1 more As at 3.86 Å]", "Rh": "4 As at 2.43 Å and 4 Rh at 2.84 Å [RhAs₄ tetrahedron]", "As": "4 Rh at 2.43 Å and 4 Gd at 3.28 Å", "O": "4 Gd at 2.29 Å"}, "shortest_distances_of_other_pairs_Å": {"Gd–Gd": 3.6, "Gd–Rh": 3.63}, "lowest_mixture_of_other_formulas": [{"formula": "Gd2O3", "space_group": "Ia-3", "share_of_atoms": 0.417, "formation_energy_eV_per_atom": -3.722, "structure_is_from": "the Materials Project"}, {"formula": "Gd2Rh12As7", "space_group": "P-3", "share_of_atoms": 0.368, "formation_energy_eV_per_atom": -0.754, "structure_is_by_analogy": true}, {"formula": "RhAs2", "space_group": "P2_1/c", "share_of_atoms": 0.118, "formation_energy_eV_per_atom": -0.568, "structure_is_from": "the Materials Project"}, {"formula": "GdAs", "space_group": "Fm-3m", "share_of_atoms": 0.097, "formation_energy_eV_per_atom": -1.746, "structure_is_from": "the Materials Project"}], "energy_above_that_mixture_meV_per_atom": -35}, "structure": {"origin_choice": 2, "cell": {"a": 4.015, "c": 8.261}, "sites": [["Gd", "2c", 0.25, 0.25, 0.3665], ["Rh", "2a", 0.75, 0.25, 0], ["As", "2c", 0.25, 0.25, 0.8333], ["O", "2b", 0.75, 0.25, 0.5]], "relaxed_in": "r²SCAN", "before_relaxation": {"source": "a calculated one from the Open Quantum Materials Database", "space_group": "P4/nmm", "origin_choice": 2, "cell": {"a": 4.041, "c": 8.15}, "sites": [["Gd", "2c", 0.25, 0.25, 0.3669], ["Rh", "2a", 0.75, 0.25, 0], ["As", "2c", 0.25, 0.25, 0.8293], ["O", "2b", 0.75, 0.25, 0.5]]}}, "notes_on_the_results": {"notes": ["Through its 4 As and 4 O, Gd shares faces with 4 Gd, edges with 4 Gd and 4 Rh, and corners with 4 Gd and 8 Rh. Through its 4 As, Rh shares edges with 4 Gd and 4 Rh, and corners with 8 Gd and 4 Rh (Rh–As–Rh 111°).", "The formation energy is relative to ferromagnetic hcp Gd, fcc Rh, black As (not its usual form) and O₂ molecules.", "The relaxed crystal is itself among the listed phases, one from OQMD."]}, "run_times": {"relaxation_and_ground_state": ["The learned potential PET-OMat, first guess at the structure, which DFT may not use (8 atoms): 10 s on 4 vCPUs (AMD EPYC).", "r²SCAN single point, 9 runs (spin-polarised): from 15 s (8 atoms, 64 k-points) to 62 s (8 atoms, 648 k-points) on 4 vCPUs (Intel Xeon), summing to 4.8 min.", "r²SCAN single point, 2 runs (16 atoms, spin-polarised): 21 s (108 k-points, light settings) and 34 s (360 k-points) on 16 vCPUs (Intel Xeon).", "r²SCAN relaxation, 2 runs (8 atoms, spin-polarised, 5 steps): 19 s (294 k-points) and 26 s (648 k-points) on 16 vCPUs (Intel Xeon).", "r²SCAN single point with band energies (16 atoms, 360 k-points, bands at 148 k-points, spin-polarised): 60 s on 16 vCPUs (Intel Xeon).", "Together these used 63 vCPU-minutes."]}}